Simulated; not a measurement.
{"formula": "Sr2LaPtO6", "space_group": "P2_1/c", "property": "magnetic ground state among collinear orders", "method": {"name": "r²SCAN", "program": "dft", "known_error": "On oxides and halides that come out as metals without a U in our tests, it told rightly whether a magnet has a net moment or is an antiferromagnet in 25 of 44, and gave moments to 32 of 38 that have no magnetic order. Its competing phases and elements may have used one too. Put on one zero, their energies agreed within 0.13 meV per atom in nine of ten, but about one magnetic run in fifty ended in another state."}, "notes": ["The moments are spins alone, and a site's is that within a sphere whose radius is about 0.4 of its atom's shortest bond.", "A label such as O1 counts that element's sites, in the structure's order.", "The values with spin–orbit coupling rest on a further run, with no atom moved and the spins started along c. All the others leave it out.", "Without a U, r²SCAN can turn an insulating oxide or halide with moments into a metal.", "The magnetic orders were compared without spin–orbit coupling, which is strong on Pt, and can change which is lowest.", "r²SCAN can give a metal moments that are too large, or that the real one lacks, and can choose the wrong order."], "caution": "Some of these results are doubtful; see the notes after them.", "values": {"magnetic_order": "ferromagnetic", "kind_of_order_is_decided_in_this_method": true, "net_moment_μB_per_formula_unit": 1.0, "magnetisation_T": 0.079, "site_moments_μB": {"Pt": 0.35, "O1": 0.11, "O2": 0.05, "O3": 0.09}, "spin_polarisation_at_fermi_level_percent": -98, "whole_band_gap_of_the_insulating_spin_eV": 2.77, "with_spin_orbit": {"sizes_of_spin_moments_μB": {"Pt": 0.21}, "net_spin_moment_μB_per_formula_unit": 0.57}, "without_it_on_the_same_k_points": {"sizes_of_spin_moments_μB": {"Pt": 0.35}, "net_spin_moment_μB_per_formula_unit": 1.0}, "list_of_orders": [{"order": "parallel spins", "energy_meV_per_magnetic_atom": 0}, {"order": "spins opposed in 1/3 of the Pt–Pt pairs at 5.89 Å, 1/4 at 5.97 Å and half at 6.01 Å", "energy_meV_per_magnetic_atom": 8.6}, {"order": "spins opposed in 1/3 of the Pt–Pt pairs at 5.89 Å, all at 5.97 Å and none at 6.01 Å", "energy_meV_per_magnetic_atom": 10.0}, {"order": "spins opposed in 1/3 of the Pt–Pt pairs at 5.89 Å, half at 5.97 Å and none at 6.01 Å", "energy_meV_per_magnetic_atom": 11.1}, {"order": "spins opposed in all of the Pt–Pt pairs at 5.89 Å, none at 5.97 Å and none at 6.01 Å", "energy_meV_per_magnetic_atom": 17.6}]}, "structure": {"cell": {"a": 5.9, "b": 6.006, "c": 10.135, "beta": 124.49}, "sites": [["Sr", "4e", 0.2683, 0.0459, 0.7514], ["La", "2a", 0, 0, 0], ["Pt", "2d", 0.5, 0, 0.5], ["O", "4e", 0.1827, 0.0294, 0.2752], ["O", "4e", 0.2816, 0.6951, 0.0496], ["O", "4e", 0.3689, 0.2333, 0.0537]], "relaxed_in": "r²SCAN", "starting_structure": "a calculated one from the Alexandria database"}, "ground_state": {"method": "r²SCAN", "program": "dft", "energy_above_hull_meV_per_atom": 41}, "notes_on_the_results": {"notes": ["By their coarse meshes of k-points, the list's energies can be several meV off.", "The polarisation is averaged over about 0.1 eV, and is negative since it favours the minority spin.", "This is the lowest state found from ten collinear starts. The list's distances and energies, per Pt, are from rougher runs with fewer k-points, on the structure relaxed from parallel spins. With the full k-points, and relaxed only where that promised a gain, the best other state of short period lies 9.8 meV per Pt higher. An order that turns over less often, as with two layers up and two down, lies closer to parallel spins, at +7.8 meV per Pt with the full k-points, but isn't counted as the best other state. The list leaves out further states, from +13.0 up.", "It is a half-metal, with its gap in the majority spin.", "Spin–orbit coupling takes the ground state's density of states at the Fermi level from 0.36 to 0.50 per eV per atom."]}}